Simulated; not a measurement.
{"formula": "V12MoSi3", "space_group": "Pmmm", "property": "electric field gradients and quadrupole couplings", "method": {"name": "r²SCAN", "program": "dft", "known_error": "In our tests on 74 crystals, 83 quadrupole couplings of various elements lay typically 10% from the measured ones, and within 25% four times in five, though small ones can be far off."}, "notes": ["The gradients are for atoms at rest. Vzz is the tensor's principal value of largest size. A coupling is the size of eQVzz/h, for the isotope's tabulated quadrupole moment Q (Stone, IAEA, INDC(NDS)-0833, 2021). A site's number counts its element's sites in the structure's order."], "caution": "Some of these results are doubtful; see the notes after them.", "values": {"sites": {"V1": {"Vzz_1e21_V_per_m2": -3.48, "asymmetry": 0.29, "Vzz_axis": "along b", "isotope": "51V", "quadrupole_coupling_size_MHz": 4.38, "highest_NQR_line_MHz": 0.93}, "V2": {"Vzz_1e21_V_per_m2": 3.95, "asymmetry": 0.21, "Vzz_axis": "along a (towards a neighbouring V)", "isotope": "51V", "quadrupole_coupling_size_MHz": 4.97, "highest_NQR_line_MHz": 1.06}, "V3": {"Vzz_1e21_V_per_m2": 3.01, "asymmetry": 0.86, "Vzz_axis": "along c (towards a neighbouring V)", "isotope": "51V", "quadrupole_coupling_size_MHz": 3.79, "highest_NQR_line_MHz": 0.747}, "V4": {"Vzz_1e21_V_per_m2": 1.89, "asymmetry": 0.99, "isotope": "51V", "quadrupole_coupling_size_MHz": 2.38, "highest_NQR_line_MHz": 0.455}, "V5": {"Vzz_1e21_V_per_m2": 2.02, "asymmetry": 0.89, "Vzz_axis": "along b (towards a neighbouring V)", "isotope": "51V", "quadrupole_coupling_size_MHz": 2.55, "highest_NQR_line_MHz": 0.499}, "Mo": {"Vzz_1e21_V_per_m2": 5.48, "asymmetry": 0.49, "isotope": "95Mo", "quadrupole_coupling_size_MHz": 2.91, "highest_NQR_line_MHz": 0.838}, "Si1": {"Vzz_1e21_V_per_m2": -0.64, "asymmetry": 0.41}, "Si2": {"Vzz_1e21_V_per_m2": -0.26, "asymmetry": 0.17}}}, "structure": {"cell": {"a": 4.68, "b": 4.741, "c": 9.423}, "sites": [["V", "2i", 0.2491, 0, 0], ["V", "2j", 0.2561, 0, 0.5], ["V", "2r", 0, 0.5, 0.1272], ["V", "2r", 0, 0.5, 0.3735], ["V", "4v", 0.5, 0.2513, 0.2549], ["Mo", "1f", 0.5, 0.5, 0], ["Si", "1h", 0.5, 0.5, 0.5], ["Si", "2q", 0, 0, 0.2524]], "relaxed_in": "r²SCAN", "starting_structure": "a calculated one, made by putting other elements into a structure from the Materials Project or the Crystallography Open Database and relaxing it with the learned potential PET-OMat"}, "ground_state": {"method": "r²SCAN", "program": "dft", "energy_above_hull_meV_per_atom": 25, "magnetic_order": "none"}, "notes_on_the_results": {"notes": ["By Löwdin's projections, V1's d orbitals hold 4.04 electrons, and dxy + dx²−y² − (dxz + dyz)/2 − dz² is +0.04, with z along the axis of Vzz; V2's d orbitals hold 4.07 electrons, and dxy + dx²−y² − (dxz + dyz)/2 − dz² is −0.14, with z along the axis of Vzz; V3's d orbitals hold 4.04 electrons, and dxy + dx²−y² − (dxz + dyz)/2 − dz² is −0.18, with z along the axis of Vzz. These counts move charge from anions to cations, so they compare only between sites with like neighbours, and to about 0.03 electron. A positive imbalance makes Vzz more positive, but uneven p orbitals, which aren't counted, often outweigh it.", "At Mo, Si1 and Si2, a coarser mesh of k-points may change the gradient by up to a quarter, or by 0.04 × 10²¹ V/m² where it is small.", "Where the asymmetry is near 1, Vzz's sign and axis say little."]}, "run_times": {"this_property": ["r²SCAN single point with electric field gradients, 2 runs (16 atoms): 14 s (448 k-points) and 22 s (900 k-points) on 16 vCPUs (AMD EPYC).", "r²SCAN single point (16 atoms, 448 k-points): 17 s on 16 vCPUs (AMD EPYC).", "Together these used 14 vCPU-minutes."]}}